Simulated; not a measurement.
{"formula": "BaAgAu2Ga", "space_group": "I-4m2", "property": "relaxed structure and formation energy", "method": {"name": "r²SCAN", "program": "dft", "known_error": "On alloys and other crystals with few anions or none in our tests, it missed measured formation enthalpies by 0.05 eV per atom and volumes by 1.5% on average. Its competing phases and elements may have used any of our builds. Put on one zero, their energies agreed within 0.13 meV per atom in nine of ten, but about one magnetic run in fifty ended in another state."}, "notes": ["A learned potential took the relaxation's first steps, and DFT finished it. No distortion of lower symmetry was looked for, except any that an order of spins or orbitals brings, so the crystal may be unstable against one.", "The values with spin–orbit coupling rest on a further run, with no atom moved. All the others leave it out.", "The hull is built from a list of measured and predicted phases of these elements, in the same method. Most of those were relaxed by a learned potential and then loosely by DFT, which in a few left the potential's cell as it was.", "In our tests the cohesive energies of 22 transition metals missed by 0.4 eV per atom on average, and a compound carries its elements' errors in proportion.", "The states at the Fermi level are averaged over about 0.1 eV.", "The formation energy is relative to bcc Ba, fcc Ag, fcc Au and α-Ga.", "Our list of phases has no other structure of this formula, so none was compared."], "structure": {"cell": {"a": 4.506, "c": 11.75}, "sites": [["Ba", "2a", 0, 0, 0], ["Ag", "2c", 0, 0.5, 0.25], ["Au", "4e", 0, 0, 0.3809], ["Ga", "2d", 0, 0.5, 0.75]], "relaxed_in": "r²SCAN", "before_relaxation": {"source": "a calculated one from the Alexandria database", "space_group": "I-4m2", "cell": {"a": 4.568, "c": 11.838}, "sites": [["Ba", "2a", 0, 0, 0], ["Ag", "2c", 0, 0.5, 0.25], ["Au", "4e", 0, 0, 0.3814], ["Ga", "2d", 0, 0.5, 0.75]]}}, "values": {"formation_energy_eV_per_atom": -0.489, "energy_above_hull_meV_per_atom": 68, "cohesive_energy_eV_per_atom": 3.41, "band_gap_eV": 0.0, "states_at_fermi_level_per_eV_per_atom": 0.38, "unenhanced_sommerfeld_coefficient_mJ_per_K2_per_mol_of_atoms": 0.89, "density_g_per_cm3": 9.87, "volume_Å3_per_atom": 23.86, "magnetic_order": "none", "formation_energy_with_spin_orbit_eV_per_atom": -0.497, "band_gap_with_spin_orbit_eV": 0.0, "states_at_fermi_level_with_spin_orbit_per_eV_per_atom": 0.39, "dimensions_of_bonding": 3, "is_polar": false, "nearest_neighbours_Å": {"Ag–Au": 2.73, "Au–Ga": 2.73, "Ba–Au": 3.48}, "neighbours": {"Ba": "8 Au at 3.48 Å, 4 Ag at 3.70 Å and 4 Ga at 3.70 Å", "Ag": "4 Au at 2.73 Å, 4 Ga at 3.19 Å and 4 Ba at 3.70 Å [distorted cuboctahedron]", "Au": "2 Ag at 2.73 Å, 2 Ga at 2.73 Å, 1 Au at 2.80 Å and 4 Ba at 3.48 Å", "Ga": "4 Au at 2.73 Å, 4 Ag at 3.19 Å and 4 Ba at 3.70 Å [distorted cuboctahedron]"}, "lowest_mixture_of_other_formulas": [{"formula": "BaAu2Ga2", "space_group": "P4/nmm", "share_of_atoms": 0.5, "formation_energy_eV_per_atom": -0.625, "structure_is_by_analogy": true}, {"formula": "BaAu2", "space_group": "P6/mmm", "share_of_atoms": 0.3, "formation_energy_eV_per_atom": -0.816, "structure_is_from": "the Materials Project"}, {"formula": "Ag", "share_of_atoms": 0.2}], "energy_above_that_mixture_meV_per_atom": 68}, "notes_on_the_results": {"notes": ["No lower state came from starting with parallel spins."]}, "run_times": {"relaxation_and_ground_state": ["The learned potential PET-MAD, first guess at the structure, which DFT may not use (5 atoms): 14 s on 4 vCPUs (AMD EPYC).", "r²SCAN single point, 5 runs (5 atoms): from 7 s (256 k-points, light settings) to 17 s (864 k-points) on 4 vCPUs (AMD EPYC), summing to 60 s.", "r²SCAN relaxation (5 atoms, 400 k-points, 5 steps): 21 s on 4 vCPUs (AMD EPYC).", "r²SCAN single point with band energies (5 atoms, 400 k-points, bands at 172 k-points): 25 s on 4 vCPUs (AMD EPYC).", "r²SCAN single point with density of states (5 atoms, 147 k-points, 1,176-point k-mesh for the density of states): 18 s on 4 vCPUs (AMD EPYC).", "r²SCAN+SOC single point with density of states (5 atoms, 147 k-points, 1,176-point k-mesh for the density of states): 20 s on 16 vCPUs (AMD EPYC).", "Together these used 15 vCPU-minutes."]}}